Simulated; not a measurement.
{"formula": "CdGeAs2", "space_group": "I-42d", "property": "sound speeds, the Debye temperature, and rough estimates of the thermal conductivity", "method": {"name": "Christoffel's equation for sound, starting from the crystal as relaxed in LAK", "program": "VASP 6.6.1", "run_in": "LAK", "by_quantity": ["Debye temperature, longitudinal speed of sound, transverse speed of sound: LAK, from the elastic constants"], "in_general": "The elastic constants, from strained cells in the ground state's own method, give the speeds and the Debye temperature. Cahill's model gives the conductivity of a glass, and Slack's formula a rough one for the crystal, with no scattering calculated and the anharmonicity guessed from Poisson's ratio. In our test on 51 measured crystals, with r²SCAN's elastic constants, Slack's was typically off by a factor of 2.6, either way. The ground state's own program gives the stresses. Our own scripts fit the elastic constants to them, and apply the published formulas."}, "structure": {"cell": {"a": 6.095, "c": 11.526}, "sites": [["Cd", "4a", 0, 0, 0], ["Ge", "4b", 0, 0, 0.5], ["As", "8d", 0.28, 0.25, 0.125]], "relaxed_in": "LAK", "starting_structure": "a calculated one from the Materials Project"}, "values": {"longitudinal_sound_speed_of_a_polycrystal_in_km/s": 4.21, "shear_sound_speed_of_a_polycrystal_in_km/s": 2.33, "Debye_mean_of_the_sound_speeds_in_km/s": 2.57, "highest_sound_speed_in_any_direction_in_km/s": 4.51, "lowest_sound_speed_in_any_direction_in_km/s": 1.82, "acoustic_impedance_of_a_polycrystal_in_MRayl": 21.9, "Debye_temperature_from_the_elastic_constants_in_K": 256, "least_lattice_thermal_conductivity_at_300_K_by_Cahill's_model_in_W/(m_K)": 0.52, "lattice_thermal_conductivity_at_300_K_by_Slack's_formula_in_W/(m_K)": 4.0}, "notes_on_the_results": {"notes": ["Sound, from the elastic constants by VASP's LAK: in a polycrystal 4.21 km/s lengthwise and 2.33 in shear, from a bulk modulus of 54.7 GPa, a shear modulus of 28.2 GPa and a density of 5.19 g/cm³. Its acoustic impedance is 21.9 MRayl.", "The three waves' speeds in km/s are 3.96, 2.76 and 2.62 along a; 3.75, 2.76 and 2.76 along c. Over all directions they range from 1.82 to 4.51.", "Debye temperature: 256 K, from a mean speed of 2.57 km/s, which is over the single crystal's directions and weights the slowest waves most.", "Cahill's model gives 0.52 W/(m K) at 300 K for the conductivity that its lattice would have as a glass, which is roughly the least that it could have.", "Slack's formula gives 4 W/(m K) at 300 K, for 8 atoms in the primitive cell and a Grüneisen parameter of 1.65, which is only guessed from Poisson's ratio, 0.28. No scattering of phonons was calculated."]}, "run_times": {"this_calculation": ["The learned potential PET-OMat, finite-difference Hessian to precondition DFT's relaxation, 4 runs (8 atoms): 12 to 14 s each on 4 vCPUs (AMD EPYC), summing to 51 s.", "VASP, LAK relaxation in a fixed cell for the elastic constants, 4 runs (8 atoms, 11×11×11 k-mesh): from 8.6 min (3 steps) to 36 min (6 steps) on 32 vCPUs, summing to 82 min.", "Together these used 44 vCPU-hours."]}}